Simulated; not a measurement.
{"formula": "GdVO4", "space_group": "I4_1/amd", "property": "the elastic constants, and the bulk, shear and Young's moduli", "method": {"name": "small strains, starting from the crystal as relaxed in BLYP", "program": "our DFT code", "run_in": "BLYP", "as_run": ["Our DFT code strained the relaxed crystal, in BLYP."], "in_general": "The cell is strained slightly along each independent direction, its atoms are relaxed, and the elastic constants are read from the stresses, in the ground state's own method and magnetic order. The moduli are Hill's means for a dense polycrystal at 0 K. They say how a perfect crystal gives at first, and nothing of when it yields or breaks. Our DFT code, VASP or ABINIT gives the forces and stresses, and our own scripts fit the constants to them. Outside our DFT code they also relax the atoms, and they correct VASP's stress for its cutoff."}, "notes": ["Our DFT code strained the relaxed crystal, in BLYP."], "caution": "Some of these results are doubtful; see the notes after them.", "structure": {"origin_choice": 2, "cell": {"a": 7.342, "c": 6.441}, "sites": [["Gd", "4a", 0, 0.75, 0.125], ["V", "4b", 0, 0.25, 0.375], ["O", "16h", 0, 0.0682, 0.2038]], "relaxed_in": "BLYP", "starting_structure": "a measured one from the Crystallography Open Database"}, "values": {"bulk_modulus_in_GPa": 113, "shear_modulus_in_GPa": 44, "Young's_modulus_in_GPa": 118}, "notes_on_the_results": {"notes": ["Elastic constants in GPa (atoms relaxed under strains of about 1%, x along a and y in the plane of a and b): C₁₁ = 199, C₁₂ = 36.9, C₁₃ = 75.0, C₃₃ = 269, C₄₄ = 41.3, C₆₆ = 16.5.", "A polycrystal, by Hill's mean: bulk modulus 113 GPa, shear modulus 44.5 GPa, Young's modulus 118 GPa, Poisson's ratio 0.33. The crystal is so anisotropic that the mean is only a rough guide, since Reuss's and Voigt's bounds put the shear modulus between 37.1 and 51.9 GPa."]}, "run_times": {"this_calculation": ["Our DFT code, BLYP relaxation in a fixed cell for the elastic constants, 4 runs (12 atoms, 5×5×5 k-mesh, spin-polarised): from 15 s to 36 s (both of those: 4 steps) on 16 vCPUs, summing to 1.7 min.", "Our DFT code, BLYP relaxation in a fixed cell for the elastic constants (12 atoms, 5×5×5 k-mesh, spin-polarised, 2 steps): 17 s on 4 vCPUs (AMD EPYC).", "Together these used 29 vCPU-minutes."]}}